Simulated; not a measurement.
{"formula": "Cs2RbInP2", "space_group": "Ibam", "property": "point defect", "of": {"defect": "Mg on In's site"}, "method": {"name": "HSE06 supercell at one k-point, with the atoms held where r²SCAN+rVV10 left them after a search in PBEsol, and corrected for its size", "program": "VASP 6.6.1, with our DFT code for the band gap and the permittivities, and pydefect 0.10.1 for the correction", "known_error": "Only two deep acceptors' levels were checked, which were 0.06 and 0.13 eV deeper than measured; it binds localised holes less deeply than our study in r²SCAN, by up to 2 eV in the widest gaps."}, "notes": ["Charges from +1 to −1 were calculated, in a supercell of 48 atoms whose images lie 10.4 Å apart. There, at one mean-value k-point, away from Γ, VASP relaxed eleven defect structures with PBEsol, and then, with r²SCAN+rVV10, the best at each charge that the defect held. A relaxation stops, often at its first step in the second functional, once it is predicted to gain under 4 meV more in the first or 8 meV in the second, and that gain is counted. One that runs out of steps may have up to 50 meV left. The size correction (after Kumagai and Oba) uses a static permittivity of 9.5 to 14.1 by axis.", "Only the nearest neighbours are listed, so longer bonds may be left out.", "The remaining notes are on the crystal's structure and ground state.", "The gap in r²SCAN+rVV10 is typically 20 to 30% too narrow, by our tests."], "structure": {"cell": {"a": 7.793, "b": 15.658, "c": 6.931}, "sites": [["Cs", "8j", 0.2345, 0.3218, 0], ["Rb", "4a", 0, 0, 0.25], ["In", "4b", 0.5, 0, 0.25], ["P", "8j", 0.1808, 0.5909, 0]], "relaxed_in": "r²SCAN+rVV10", "starting_structure": "a calculated one from the Alexandria database"}, "values": {"host_band_gap_eV": 1.55, "stable_charges": [0, -1], "further_charges_may_be_stable": true, "transition_levels": [{"charges": "0/-1", "above_valence_band_eV": 0.34, "below_conduction_band_eV": 1.21}]}, "ground_state": {"method": "r²SCAN+rVV10", "program": "our DFT code", "energy_above_hull_meV_per_atom": 0, "magnetic_order": "none"}, "notes_on_the_results": {"notes": ["VASP then ran HSE06 on four of the defect's structures and on the perfect cell, with the atoms held. Those are the states that were stable in r²SCAN or might become so, and the hybrid hasn't tested any other charge. The valence-band top is the perfect cell's highest level, moved by r²SCAN's step from its k-point to the true top, and the gap of 1.6 eV is HSE06's by our DFT code.", "As the Fermi level rises through the gap, the defect's charge goes from 0 to −1. (0/−1) lies 0.34 eV above the valence-band top and 1.21 eV below the conduction-band bottom. No positive state was found to be stable in the gap (but no starting structure put a second hole into the first one's distortion).", "Counting from the valence-band top, the study from r²SCAN+rVV10's energies, in the same gap, has (0/−1) at 0.50 eV. That study's energy at a charge of 0 isn't plain r²SCAN's, whose self-interaction tends to spread a carrier. The trapped hole's energy is taken from its orbital, as calculated in the same structure without that carrier.", "At a charge of −1, it has 4 P at 2.67 Å, where In had 4 P at 2.65 Å. At a charge of 0, with one unpaired electron and 64% of the atoms' spin on two P, it has 4 P at 2.64 to 2.70 Å, where In had 4 P at 2.65 Å.", "With self-interaction taken out, the study in r²SCAN traps a hole 0.50 eV from the valence-band top, at a charge of 0. Methods can differ by half an eV or more on such a carrier, even on one structure."]}, "run_times": {"this_property": ["Our DFT code, r²SCAN single point, 2 runs (12 atoms): 11 s (24 k-points) and 16 s (96 k-points) on 4 vCPUs (Intel Xeon).", "Our DFT code, r²SCAN single point with band energies, 3 runs (12 atoms): from 14 s (48 k-points, bands at 4 k-points) to 22 s (24 k-points, bands at 30 k-points) on 4 vCPUs (Intel Xeon), summing to 52 s.", "Our DFT code, HSE06 single point with band energies (12 atoms, 32 k-points, bands at 2 k-points): 1.7 min on 16 vCPUs (AMD EPYC).", "Our DFT code, r²SCAN DFPT Γ-point phonons, permittivity and Born charges with their ground state (12 atoms, 48 k-points, further k-points of its own for the field's response): 43 s on 16 vCPUs (AMD EPYC).", "pydefect, finite-size charge corrections, 17 runs: 2 to 4 s each on 4 vCPUs, summing to 52 s.", "Its runs, timed or not, include those on the perfect crystal, and the semilocal search for the defect's structures."]}}